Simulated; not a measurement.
{"material": "Pm-3m HfRu(110) on P6₃/mmc VP(10-10)", "family": "joints between two conductors", "design": {"substrate": "VP", "film": "HfRu", "fit": 1}, "method": "One abrupt interface between two stoichiometric slabs in vacuum, at 0 K, with the film strained to the substrate. Indices are on the axes of each space group's standard setting. Each crystal was relaxed beforehand in r²SCAN+rVV10 in VASP. The learned potential PET-MAD ranked its faces and endings, and with D3 chose the arrangement, and but for magnetic metals and some other magnets set the film's thinning and inner displacements and each slab's far face, which DFT holds as they are. r²SCAN+rVV10 in our DFT code (PAW, 480 eV, dipole correction) relaxed up to 6 Å on each side of the interface, and the same atoms of each slab alone, for up to three pairs of endings. The values are those of the pair with the highest work of separation less the cost of its two cuts, which is the potential's less what the bare slabs gain in DFT.", "check_against_measurements": {"summary": "The works were compared with published values for 30 pairs. The 6 pairs of solid elements, whose values rest on estimated surface energies, were 0.27 J/m² off (root mean square), but the 24 of a metal on a carbide, nitride or boride, mostly measured as liquid drops and then raised by 28% (the median by which the solid metals' calculated surface energies exceed their liquids' measured surface tensions), were 1.3 J/m² too high on average, and their differences hardly beat predicting none (1.15 against 1.26 J/m²). The work functions of 41 faces, nearly all of elements, were 0.31 eV off, and 0.11 eV too low on average. Works between other compounds, and the distance, are unchecked. About a fifth of the library was added after this comparison: most of its magnets, ordered alloys and semimetals, every crystal of over 24 atoms, and those with Pr, Nd or a noble gas.", "properties": {"work of separation": {"bar": "missed, with an error in a change of 1.18 J/m², against a bar of 0.45 and 1.44 for predicting no change", "least_change_taken_as_resolved": "1.45 J/m²"}, "contact potential": {"bar": "missed, with an error in a change of 0.41 eV, against a bar of 0.30 and 0.82 for predicting no change", "least_change_taken_as_resolved": "0.45 eV"}}}, "warnings": ["Nothing tests how far the two crystals would react in time, or whether this interface could be grown. Other faces, endings or oxygen contents can give very different values."], "caution": "Some of these results are doubtful; see the notes after them.", "substrate": {"formula": "VP", "space_group": "P6_3/mmc", "lattice_lengths_A": [3.137, 3.137, 6.195], "face": "(10-10)", "cells_in_the_ending": 1, "outer_planes_before_relaxing": "P, V₂ at 0.9 Å, P at 1.8 Å, P at 2.7 Å", "on_the_relaxed_bare_face": "each element's outermost atom lies at a depth of 0.0 Å for P and 1.0 Å for V", "bare_work_function_eV": 4.91}, "film": {"formula": "HfRu", "space_group": "Pm-3m", "lattice_lengths_A": [3.219, 3.219, 3.219], "face": "(110)", "cells_in_the_ending": 1, "outer_planes_before_relaxing": "HfRu, HfRu at 2.3 Å", "on_the_relaxed_bare_face": "each element's outermost atom lies at a depth of 0.0 Å for Hf and 0.2 Å for Ru", "note": "The lattice lengths are the unstrained crystal's, and the bare levels the strained film's.", "bare_work_function_eV": 4.5}, "fit": "4 cells of HfRu(110) on 3 of VP(10-10), with [001] along [0001], in 58.3 Å² and 108 atoms; the film is strained by +3.4% and −3.8% in the plane and −0.4% along its normal", "values": {"work_of_separation_J_per_m2": 3.57, "shortest_distance_across_A": 2.36, "contact_potential_eV": -0.41}, "standard_errors": {}, "definitions": {"work_of_separation_J_per_m2": "The energy to part the interface into two relaxed slabs, with the film still strained.", "shortest_distance_across_A": "The shortest distance between an atom of the substrate and one of the film.", "contact_potential_eV": "The film's work function less the substrate's, on the bare faces that join."}, "search": ["the learned potential PET-MAD, with D3's dispersion, relaxed 32 placings, and has a work of separation of 3.77 J/m² for this one", "VP ends, before relaxing and in one cell of its face, in P, V₂ at 0.9 Å, P at 1.8 Å, P at 2.7 Å", "HfRu ends, before relaxing and in one cell of its face, in HfRu, HfRu at 2.3 Å"], "other_endings": [], "bonding": "shortest distance across 2.36 Å (Ru–P, the film's atom first); contacts within 1.17 times their covalent radii and 0.7 Å of both atoms' shortest: Ru–P 6.9 per nm² at 2.36 Å, Hf–P 6.9 per nm² at 2.56–2.86 Å, Ru–V 6.9 per nm² at 2.79–2.80 Å, Hf–V 20.6 per nm² at 2.93–3.24 Å", "structure": {"cell_A": [[0.0, 6.195, 0.0], [-9.412, 0.0, 0.0], [0.0, 0.0, 40.32]], "symbols": "P V V P P V V P P V V P P V V P P V V P P V V P P V V P P V V P P V V P P V V P P V V P P V V P P V V P P V V P P V V P Hf Ru Hf Ru Hf Ru Hf Ru Hf Ru Hf Ru Hf Ru Hf Ru Hf Ru Hf Ru Hf Ru Hf Ru Hf Ru Hf Ru Hf Ru Hf Ru Hf Ru Hf Ru Hf Ru Hf Ru Hf Ru Hf Ru Hf Ru Hf Ru", "substrate_atoms": 60, "positions_from_the_learned_potential_A": [[-4.71, 1.55, 7.36], [-6.28, 0.1, 8.43], [-6.28, 2.99, 8.43], [-4.71, 4.65, 9.11], [-6.27, 1.55, 10.19], [-4.71, 6.17, 11.03], [-4.71, 3.12, 11.03], [-3.14, 4.65, 11.93], [-4.71, 1.55, 12.82], [-6.27, 0.0, 13.73], [-6.27, 3.1, 13.73], [-4.71, 4.65, 14.63], [-6.27, 1.55, 15.49], [-4.76, 0.03, 16.41], [-4.75, 3.07, 16.41], [-3.3, 4.65, 17.19], [-4.78, 1.55, 18.26], [-6.27, 6.15, 19.22], [-6.27, 3.15, 19.22], [-4.54, 4.65, 19.96], [-1.57, 1.55, 7.36], [-3.14, 0.1, 8.43], [-3.14, 2.99, 8.43], [-1.57, 4.65, 9.11], [-3.14, 1.55, 10.19], [-1.57, 6.17, 11.03], [-1.57, 3.12, 11.03], [-0.0, 4.65, 11.93], [-1.57, 1.55, 12.82], [-3.14, 0.0, 13.73], [-3.14, 3.1, 13.73], [-1.57, 4.65, 14.63], [-3.12, 1.55, 15.55], [-1.57, 6.16, 16.51], [-1.57, 3.14, 16.51], [-9.24, 4.65, 17.19], [-1.57, 1.55, 18.32], [-3.17, 0.02, 18.98], [-3.17, 3.08, 18.98], [-1.57, 4.65, 18.66], [-7.85, 1.55, 7.36], [-0.0, 0.1, 8.43], [-0.0, 2.99, 8.43], [-7.84, 4.65, 9.11], [-9.41, 1.55, 10.19], [-7.85, 6.17, 11.03], [-7.84, 3.12, 11.03], [-6.28, 4.65, 11.93], [-7.84, 1.55, 12.82], [-9.41, 0.0, 13.73], [-9.41, 3.1, 13.73], [-7.84, 4.65, 14.63], [-0.02, 1.55, 15.55], [-7.79, 0.03, 16.41], [-7.79, 3.07, 16.41], [-6.27, 4.65, 17.4], [-7.77, 1.55, 18.26], [-9.37, 0.02, 18.98], [-9.37, 3.08, 18.98], [-8.01, 4.65, 19.96], [-8.63, 4.65, 32.96], [-1.57, 0.0, 32.76], [-1.57, 4.65, 30.7], [-8.63, 0.0, 30.66], [-8.63, 4.65, 28.38], [-1.57, 0.0, 28.38], [-1.57, 4.65, 26.11], [-8.65, 0.0, 26.12], [-8.7, 4.65, 23.85], [-1.57, 0.01, 23.72], [-1.57, 4.65, 21.31], [-8.59, 6.2, 21.62], [-3.92, 4.65, 32.96], [-6.28, 0.0, 32.76], [-6.27, 4.65, 30.7], [-3.92, 0.0, 30.66], [-3.92, 4.65, 28.38], [-6.28, 0.0, 28.38], [-6.28, 4.65, 26.13], [-3.9, 0.0, 26.12], [-3.85, 4.65, 23.85], [-6.28, 0.03, 23.92], [-6.27, 4.65, 21.84], [-3.96, 0.0, 21.62], [-8.63, 1.55, 32.96], [-1.57, 3.1, 32.76], [-1.57, 1.55, 30.7], [-8.63, 3.1, 30.66], [-8.63, 1.55, 28.38], [-1.57, 3.1, 28.38], [-1.57, 1.55, 26.1], [-8.65, 3.1, 26.12], [-8.69, 1.55, 23.83], [-1.57, 3.09, 23.72], [-1.57, 1.55, 21.19], [-8.59, 3.1, 21.62], [-3.92, 1.55, 32.96], [-6.28, 3.1, 32.76], [-6.27, 1.55, 30.7], [-3.92, 3.1, 30.66], [-3.92, 1.55, 28.38], [-6.28, 3.1, 28.38], [-6.28, 1.55, 26.14], [-3.9, 3.1, 26.12], [-3.86, 1.55, 23.83], [-6.28, 3.07, 23.93], [-6.28, 1.55, 21.63], [-3.96, 3.1, 21.62]], "relaxed_positions_A": [[-4.71, 1.55, 7.36], [-6.28, 0.1, 8.43], [-6.28, 2.99, 8.43], [-4.71, 4.65, 9.11], [-6.27, 1.55, 10.19], [-4.71, 6.17, 11.03], [-4.71, 3.12, 11.03], [-3.14, 4.65, 11.93], [-4.71, 1.55, 12.82], [-6.27, 0.0, 13.73], [-6.27, 3.1, 13.73], [-4.71, 4.65, 14.63], [-6.27, 1.55, 15.5], [-4.75, 0.03, 16.42], [-4.75, 3.07, 16.42], [-3.3, 4.65, 17.2], [-4.79, 1.55, 18.27], [-6.27, 6.15, 19.24], [-6.27, 3.14, 19.24], [-4.54, 4.65, 20.0], [-1.57, 1.55, 7.36], [-3.14, 0.1, 8.43], [-3.14, 2.99, 8.43], [-1.57, 4.65, 9.11], [-3.14, 1.55, 10.19], [-1.57, 6.17, 11.03], [-1.57, 3.12, 11.03], [-0.0, 4.65, 11.93], [-1.57, 1.55, 12.82], [-3.14, 0.0, 13.73], [-3.14, 3.1, 13.73], [-1.57, 4.65, 14.63], [-3.13, 1.55, 15.55], [-1.57, 6.17, 16.52], [-1.57, 3.13, 16.52], [-9.25, 4.65, 17.2], [-1.57, 1.55, 18.35], [-3.18, 0.01, 19.0], [-3.18, 3.08, 19.0], [-1.57, 4.65, 18.65], [-7.85, 1.55, 7.36], [-0.0, 0.1, 8.43], [-0.0, 2.99, 8.43], [-7.84, 4.65, 9.11], [-9.41, 1.55, 10.19], [-7.85, 6.17, 11.03], [-7.84, 3.12, 11.03], [-6.28, 4.65, 11.93], [-7.84, 1.55, 12.82], [-9.41, 0.0, 13.73], [-9.41, 3.1, 13.73], [-7.84, 4.65, 14.63], [-0.01, 1.55, 15.55], [-7.8, 0.03, 16.42], [-7.8, 3.07, 16.42], [-6.27, 4.65, 17.4], [-7.76, 1.55, 18.27], [-9.37, 0.01, 19.0], [-9.37, 3.08, 19.0], [-8.01, 4.65, 20.0], [-8.63, 4.65, 33.02], [-1.57, -0.0, 32.82], [-1.57, 4.65, 30.75], [-8.63, -0.0, 30.72], [-8.63, 4.65, 28.44], [-1.57, 0.0, 28.44], [-1.57, 4.65, 26.16], [-8.64, 0.0, 26.18], [-8.7, 4.65, 23.9], [-1.57, 0.01, 23.81], [-1.57, 4.65, 21.34], [-8.57, 6.2, 21.68], [-3.92, 4.65, 33.02], [-6.27, -0.0, 32.82], [-6.27, 4.65, 30.75], [-3.92, -0.0, 30.72], [-3.92, 4.65, 28.44], [-6.27, 0.0, 28.44], [-6.27, 4.65, 26.19], [-3.91, 0.0, 26.18], [-3.85, 4.65, 23.9], [-6.27, 0.02, 23.99], [-6.27, 4.65, 21.88], [-3.97, 0.0, 21.68], [-8.63, 1.55, 33.02], [-1.57, 3.1, 32.82], [-1.57, 1.55, 30.75], [-8.63, 3.1, 30.72], [-8.63, 1.55, 28.44], [-1.57, 3.1, 28.44], [-1.57, 1.55, 26.16], [-8.64, 3.1, 26.18], [-8.69, 1.55, 23.89], [-1.57, 3.09, 23.81], [-1.57, 1.55, 21.22], [-8.58, 3.09, 21.68], [-3.92, 1.55, 33.02], [-6.27, 3.1, 32.82], [-6.27, 1.55, 30.75], [-3.92, 3.1, 30.72], [-3.92, 1.55, 28.44], [-6.27, 3.1, 28.44], [-6.27, 1.55, 26.19], [-3.91, 3.1, 26.18], [-3.86, 1.55, 23.89], [-6.27, 3.08, 23.99], [-6.27, 1.55, 21.69], [-3.97, 3.09, 21.68]], "largest_force_eV_per_A": 0.027}, "notes_on_the_results": {"warnings": ["The joined cell has rearranged, moving an atom of P in VP by 1.4 Å, and another search could end elsewhere."]}, "run_times": ["structure search with the learned potential PET-MAD and D3 (108 atoms): 157 s on 16 vCPUs (AMD EPYC).", "r²SCAN+rVV10 relaxation of a slab in our DFT code, 3 runs (48 to 108 atoms): 111 to 627 s each on 16 vCPUs (Intel Xeon).", "r²SCAN+rVV10 single point of a slab in our DFT code, 3 runs (48 to 108 atoms): 167 to 303 s each on 16 vCPUs (Intel Xeon)."]}